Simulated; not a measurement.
{"formula": "Zn2GeSiN4", "space_group": "I-4", "property": "point defect", "of": {"defect": "Si on Ge's site"}, "method": {"name": "r²SCAN supercell at one k-point, searched from several starting structures in PBEsol, corrected for its size, and set against HSE06's band edges", "program": "VASP 6.6.1, with our DFT code for the band edges and the permittivity, and pydefect 0.10.1 for the correction", "known_error": "This sort of defect wasn't checked systematically, but donors' levels deeper than 0.1 eV were 0.4 eV from measured ones on average, and anion vacancies' 0.6 eV; formation energies were 0.5 eV off for Schottky and Frenkel pairs, nearly all in halides, and a like calculation of neutral oxygen vacancies was 0.8 eV off."}, "notes": ["Charges from +2 to −2 were calculated, in a supercell of 80 atoms whose images lie 9.6 Å apart. There, at one mean-value k-point, away from Γ, VASP relaxed 15 defect structures with PBEsol, and then, with r²SCAN, the best at each charge that the defect held. A relaxation stops, often at its first step in the second functional, once it is predicted to gain under 4 meV more in the first or 8 meV in the second, and that gain is counted. One that runs out of steps may have up to 50 meV left. The size correction (after Kumagai and Oba) uses a static permittivity of 9.5 to 9.8 by axis.", "An electron that might trap itself beside it wasn't sought. Only the nearest neighbours are listed, so longer bonds may be left out. HSE06 often makes so wide a gap too narrow, by a few tenths of an eV or, in the widest, by over 2 eV, so levels may lie further from one edge or both than is given, and one just inside the true gap may be missed. The edges' error also passes into the formation energies of charged states, and of those with a shallow or localised carrier.", "The remaining notes are on the crystal's structure and ground state.", "The gap in r²SCAN is typically 20 to 30% too narrow, by our tests."], "caution": "Some of these results are doubtful; see the notes after them.", "structure": {"cell": {"a": 4.496, "c": 8.515}, "sites": [["Zn", "2a", 0, 0, 0], ["Zn", "2c", 0, 0.5, 0.25], ["Ge", "2b", 0, 0, 0.5], ["Si", "2d", 0, 0.5, 0.75], ["N", "8g", 0.2059, 0.2607, 0.6299]], "relaxed_in": "r²SCAN", "starting_structure": "a calculated one from the Open Quantum Materials Database"}, "values": {"host_band_gap_eV": 4.0, "stable_charges": [0], "transition_levels": [], "formation_energy_with_fermi_level_at_valence_band_top_eV": {"+2": 0.79, "0": -0.04}, "formation_energy_with_fermi_level_in_mid_gap_eV": -0.04, "growth_for_these_energies": {"chemical_potentials_from_elements_at_0_K_eV": {"Si": -2.52, "Ge": 0.0}, "in_equilibrium_with": ["the phases into which the crystal would decompose, in its place", "elemental Ge", "elemental Zn", "solid ZnGeN₂ from the Materials Project", "solid ZnSiN₂ from the Materials Project"]}}, "ground_state": {"method": "r²SCAN", "program": "our DFT code", "energy_above_hull_meV_per_atom": 9, "magnetic_order": "none"}, "notes_on_the_results": {"notes": ["Aligned by the mean electrostatic potential, HSE06's valence-band top lies 0.70 eV below r²SCAN's, and its conduction-band bottom 0.25 eV above r²SCAN's, whose gap is 3.05 eV with the supercell's settings. Unless it is said below, a deep level stays put while those edges move, so its depth changes by that edge's shift.", "The defect is neutral at every Fermi level, with no level in the gap. No positive state was found to be stable in the gap (though the crossing (+2/0) lies only 0.41 eV inside the valence band).", "At a charge of 0, it has 4 N at 1.76 Å, where Ge had 4 N at 1.86 Å.", "By these energies the crystal can't form from N₂ at 1000 K and 1 bar (−1.03 eV for N), so, of the growths that its competing phases allow, the one that needs the least of that gas is taken, whether or not it is the best. These energies put the crystal 9 meV per atom above its competing phases of other formulas, which is within the functional's error, so it is taken as level with them, which narrows the chemical potentials' range or fixes them.", "When neutral it costs about nothing, so it mixes freely with the host.", "Another form of this crystal is 4 meV per atom lower, so this one may be unstable to a distortion that this supercell can't hold."]}, "run_times": {"this_property": ["Our DFT code, r²SCAN single point (8 atoms, 5×5×5 k-mesh): 5 s on 4 vCPUs (AMD EPYC).", "Our DFT code, HSE06 single point with band energies (8 atoms, 75 k-points, bands at 3 k-points): 25 s on 16 vCPUs (AMD EPYC).", "Our DFT code, r²SCAN single point with band energies (8 atoms, 245 k-points, bands at 4 k-points): 7 s on 4 vCPUs (AMD EPYC).", "Our DFT code, r²SCAN DFPT Γ-point phonons, permittivity and Born charges with their ground state (8 atoms, 5×5×5 k-mesh, further k-points of its own for the field's response): 21 s on 16 vCPUs (Intel Xeon).", "pydefect, finite-size charge corrections, 15 runs: 2 to 5 s each on 4 vCPUs (AMD EPYC), summing to 40 s.", "Its runs, timed or not, include those on the perfect crystal, and any on an element, but not those behind its hull of competing phases."]}}